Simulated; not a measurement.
{"formula": "Ti2CoPt", "space_group": "P4/mmm", "property": "magnetic moments under pressure", "method": {"name": "r²SCAN, from cells of slightly less and more volume with the shape and atoms relaxed, at 0 K", "program": "dft", "known_error": "In our tests of r²SCAN on three strongly magnetic metals, the net moment's fall with pressure was within 12% of the measured one in two of them, but three times too small in YFe₂, and in 29 crystals whose d ln m/d ln V was 1 or more, another meta-GGA found no magnetic order in half, and typically differed by a factor of two in the rest."}, "notes": ["The values leave out spin–orbit coupling.", "The remaining notes are on the crystal's structure and ground state.", "r²SCAN puts the magnetic metals Cr, Fe and Co too low in energy beside many of their compounds, so one that has been made can seem unstable, most of all where that element is among its competing phases.", "r²SCAN can give a metal moments that are too large, or that the real one lacks, and can choose the wrong order."], "values": {"log_moment_slope_with_log_volume": 2.91, "hydrostatic_bulk_modulus_GPa": 171}, "structure": {"cell": {"a": 2.884, "c": 6.923}, "sites": [["Ti", "2g", 0, 0, 0.2272], ["Co", "1c", 0.5, 0.5, 0], ["Pt", "1d", 0.5, 0.5, 0.5]], "relaxed_in": "r²SCAN", "starting_structure": "a calculated one from the Alexandria database"}, "ground_state": {"method": "r²SCAN", "program": "dft", "energy_above_hull_meV_per_atom": 81, "magnetic_order": "ferrimagnetic"}, "notes_on_the_results": {"notes": ["With 2% less and more volume (steps of 0.02 in ln V), and the shape and atoms relaxed, in the same magnetic order, the pressure changes by +3.56 and −3.27 GPa, which is a bulk modulus of 171 GPa. Each 1% of volume changes a by 0.42% and c by 0.15%.", "The integral of the spin density's size, which is 0.68 μB per atom, changes by −6.15% when squeezed and by +5.49% when stretched, so d ln m/d ln V is 2.91. The net moment changes by +0.027 and −0.019 μB per formula unit."]}, "run_times": {"this_property": ["r²SCAN relaxation in a fixed cell, 7 runs (4 atoms, 3,584 k-points, spin-polarised): from 12 s (3 steps) to 24 s (1 step) on 16 vCPUs, summing to 2.0 min."]}}